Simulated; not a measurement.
{"formula": "C28H32CdO9", "space_group": "C2", "property": "Bader charges", "method": {"name": "r²SCAN+rVV10, with Bader's analysis of the density", "program": "our DFT code", "known_error": "In our tests on over 100 crystals, our DFT code's and VASP's mean charges of an element differed by 0.01 e in the median, and by about 0.3 e at most, in perchlorates, where our DFT code's match a calculation with all the electrons."}, "notes": ["Sites are numbered by element in the order of the structure's list, and are given only where an element's atoms differ by 0.05 e or more.", "A Bader charge is not an oxidation state: in a salt it's usually smaller, and in an alloy it also counts how the atoms share the space.", "Our own script averages the atoms' charges, and gives any maximum of the density on a bond between two like atoms of a non-metal or metalloid to those atoms.", "The remaining notes are on the crystal's structure and ground state.", "In a crystal of molecules, the gap in r²SCAN+rVV10 was typically 35 to 45% narrower than by G₀W₀ in our tests."], "caution": "The crystal's structure or ground state is in some doubt; see the notes after the results.", "structure": {"cell": {"a": 29.626, "b": 5.624, "c": 7.594, "beta": 94.71}, "sites": [["Cd", "2a", 0, -0.023, 0], ["H", "4c", 0.0195, 0.9108, 0.4385], ["H", "4c", 0.0316, 0.7087, 0.7273], ["H", "4c", 0.0401, 0.3502, 0.5498], ["H", "4c", 0.0473, 0.5716, 0.9084], ["H", "4c", 0.064, 0.6048, 0.3067], ["H", "4c", 0.0926, 0.4905, 0.6121], ["H", "4c", 0.0909, 0.1863, 0.5519], ["H", "4c", 0.1066, 0.1409, 0.8703], ["H", "4c", 0.1155, 0.7945, 0.1545], ["H", "4c", 0.152, 0.3176, 0.8009], ["H", "4c", 0.1538, 0.1354, 0.4112], ["H", "4c", 0.1591, 0.1561, 0.0021], ["H", "4c", 0.1867, 0.5895, 0.6246], ["H", "4c", 0.1949, 0.8617, 0.0909], ["H", "4c", 0.2263, 0.2449, 0.8851], ["H", "4c", 0.2336, 0.0032, 0.423], ["C", "4c", 0.056, 0.2622, 0.2016], ["C", "4c", 0.0757, 0.3599, 0.5231], ["C", "4c", 0.0804, 0.4323, 0.3323], ["C", "4c", 0.1292, 0.4609, 0.2892], ["C", "4c", 0.1414, 0.6646, 0.1953], ["C", "4c", 0.1431, 0.1535, 0.8672], ["C", "4c", 0.1621, 0.2949, 0.3398], ["C", "4c", 0.1854, 0.7024, 0.1585], ["C", "4c", 0.2015, 0.9228, 0.7568], ["C", "4c", 0.2134, 0.7112, 0.6711], ["C", "4c", 0.2076, 0.3289, 0.3025], ["C", "4c", 0.2198, 0.5385, 0.2122], ["C", "4c", 0.2344, 0.0827, 0.8174], ["C", "4c", 0.2424, 0.1652, 0.3566], ["O", "2b", 0, 0.8042, 0.5], ["O", "4c", 0.0416, 0.0646, 0.2564], ["O", "4c", 0.0497, 0.3176, 0.0405], ["O", "4c", 0.0424, 0.7277, 0.8515], ["O", "4c", 0.1565, 0.9495, 0.7731]], "relaxed_in": "r²SCAN+rVV10", "starting_structure": "a measured one from the Crystallography Open Database"}, "values": {"mean_charges_e": {"Cd": 1.38, "H": 0.16, "C": 0.17, "O": -1.24}, "charges_of_unlike_sites_e": {"H1": 0.63, "H2": 0.63, "H3": 0.0, "H4": 0.65, "H5": 0.04, "H6": 0.03, "H7": 0.03, "H8": 0.07, "H9": 0.05, "H10": 0.03, "H11": 0.05, "H12": 0.04, "H13": 0.07, "H14": 0.06, "H15": 0.07, "H16": 0.08, "C1": 1.66, "C2": -0.01, "C3": 0.05, "C4": -0.03, "C5": -0.04, "C6": 0.45, "C7": -0.06, "C8": -0.03, "C9": 0.51, "C10": -0.04, "C11": -0.02, "C12": -0.01, "C13": -0.03, "C14": -0.04, "O1": -1.25, "O2": -1.26, "O3": -1.27, "O4": -1.25, "O5": -1.16}, "mean_basin_volumes_Å3": {"Cd": 16.5, "H": 5.5, "C": 9.6, "O": 17.3}}, "ground_state": {"method": "r²SCAN+rVV10", "program": "our DFT code", "energy_above_hull_meV_per_atom": 137, "magnetic_order": "none"}, "notes_on_the_results": {"notes": ["The basins leave out 2% of the cell, where the density is under 0.001 electrons per bohr³.", "The remaining notes are on the crystal's structure and ground state.", "The crystal's relaxation moved far from the starting structure.", "Its volume ends 7% smaller and its cell's c ends 7% shorter than in the measured structure from which it began. The calculation leaves out thermal and zero-point expansion."]}, "run_times": {"this_property": ["Our DFT code, r²SCAN+rVV10 single point with Bader charges (70 atoms, 64 k-points): 42 s on 16 vCPUs (AMD EPYC)."]}}